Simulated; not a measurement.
{"step": "IrO(chd)* → IrO* + chd*", "abbreviations": {"chd": "1,3-cyclohexadiene, C6H8"}, "face": "Ir(100)", "about": "Part of a network of reactions for the thermal atomic layer deposition of Ir on itself. The slab was cut from the crystal at rev-vdW-DF2's lattice (a = 3.859 Å), and is 7.7 Å thick, with its lowest 60% of atoms held. In rev-vdW-DF2 its surface energy is 22% above that of the lowest face that was tried, (111). In rev-vdW-DF2's tests of this slab with Cl, CO and an adatom, a finer k-mesh than the energies' moved an energy of adsorption by up to 0.009 eV (0.5%), a wider cell (where the site was the same) by 0.02 eV (0.9%), and more held layers by 0.06 eV (3.3%), where the percentages are of those energies' mean size. This face is as it was cut. A real clean Ir(100) takes on a denser, nearly hexagonal top layer, which many adsorbates undo, and which wasn't calculated.", "method": "Plane-wave PAW DFT in our DFT code. rev-vdW-DF2 made the structures and vibrations, from starts that learned potentials proposed, and r²SCAN+rVV10, optB88-vdW and RPBE are single points on those structures. optB88-vdW is close kin to rev-vdW-DF2, so their agreement shows little, and RPBE has no dispersion, so it binds large fragments too weakly. A star marks what is adsorbed. Each fragment is alone in its cell on a clean face, where a film that grows is crowded and rough. Energies are electronic, with no zero-point energy unless they say so. The slab is Ir80, with its lowest 48 atoms held, in a cell of 1.19 nm² by 27.5 Å, with a dipole correction. Its k-mesh is 2×2 shifted for structures and 3×3 shifted for energies, which are extrapolated from a Gaussian smearing of 0.2 eV. Each energy had a search for lower electronic states. rev-vdW-DF2's also tested for a magnet, and the other methods have spin only where it found one. Wavenumbers are with the slab held still, so by the reduced mass the stretch of a bond to one of its atoms is too low, by up to about half where that atom is much the lighter. Reactants and products are each at their lowest found, and apart, from runs that aren't among those timed here. Atoms count as bonded within 1.22 times the sum of their covalent radii plus 0.1 Å, and hollows of different stacking aren't told apart.", "search": "The learned potential PET-MAD began 64 scans, and refined the lowest. Another learned potential climbed from 32 copies of the lowest tops. A second search began from a low pose of IrO(chd)* that DFT had relaxed. DFT tried 2 of the lowest paths, and a lower one may exist. Moves between sites and conformers are taken to be faster than the step. One calculator jumped between all these structures, which is the likely cause of any warning on its trajectory's energy.", "known_errors": ["Against 15 barriers of small molecules on Ru, Rh, Ir and NiAl, derived from measurements (three are those of functionals that match molecular beams, one of them RPBE), the mean absolute error was 0.41 eV (46% of the mean size) in rev-vdW-DF2, 0.50 (55%) in r²SCAN+rVV10, 0.35 (39%) in optB88-vdW and 0.16 (18%) in RPBE. On average rev-vdW-DF2 put the 7 from the gas 0.56 eV (77%) too low, the 5 splittings on the surface 0.29 eV (31%) too low and the 3 recombinations 0.28 eV (22%) too high. In rev-vdW-DF2, 29 differences between them of over 0.2 eV (0.87 on average) were 58% off, and 86% had the right sign. So rev-vdW-DF2 missed our pass mark (0.2 eV and 25%, with differences under 50% off and 85% right in sign). RPBE met it. Trends between faces are barely tested. No measured case had a halogen, a precursor or a large ligand, or was on Mo or a silicide.", "In all 26 whole reactions that were checked against tabulated enthalpies (of metal halides, carbonyls and RuO₄), all four methods put the way from the gaseous precursor to the film too far uphill, by a mean 1.6 to 1.9 eV a molecule (47% to 57% of the mean size). Their spread doesn't show this error, and how it's shared among the steps is unknown.", "A random 162 steps were searched again on PET-MAD alone, about three times as hard and from another seed. In rev-vdW-DF2 its top was over 0.1 eV lower (about 14% of a typical barrier) in 24, and that much higher in 11. Only 10 of the lower ones were converged saddles that lead to the products, and those were at most 0.5 eV lower.", "As a test of the program alone, VASP made r²SCAN+rVV10 single points on the same structures for 1099 steps of smaller fragments without spin. Its barriers differed from our DFT code's by a mean 0.004 eV (0.6% of their mean size), and by at most 0.03."], "top_above_the_reactants_eV": {"rev-vdW-DF2": 1.39, "r²SCAN+rVV10": 1.31, "optB88-vdW": 1.42, "RPBE": 1.73, "range": "0.42 eV, 29% of their mean size (0.11 eV without RPBE)"}, "reaction_energy_eV": {"rev-vdW-DF2": -1.2, "r²SCAN+rVV10": -1.21, "optB88-vdW": -1.16, "RPBE": -1.31, "range": "0.15 eV, 12% of their mean size (0.05 eV without RPBE)", "signs": "agree"}, "rates": {"about": "By transition-state theory, at kT/h over the highest in free energy of the top and the two sides, with no tunnelling, diffusion or count of equivalent paths. Where two fragments meet, a constant is per site, and is to be multiplied by both coverages. The adsorbate's atoms vibrate harmonically on a rigid slab, with imaginary modes and those under 50 cm⁻¹ raised to that, which understates the entropy of what is loosely bound.", "°C": [200, 300, 400], "forward": {"rev-vdW-DF2_zero_point_change_to_the_top_eV": -0.04, "rev-vdW-DF2_prefactor_over_the_top_at_300_°C_per_s": "2.7e+12", "log10_rate_constant_per_s": {"rev-vdW-DF2": [-1.9, 0.6, 2.4], "r²SCAN+rVV10": [-1.0, 1.3, 3.0], "optB88-vdW": [-2.3, 0.3, 2.1], "RPBE": [-5.5, -2.4, -0.1], "range": [4.5, 3.7, 3.1], "range_without_RPBE": [1.3, 1.0, 0.9]}}, "backward": {"rev-vdW-DF2_zero_point_change_to_the_top_eV": -0.04, "rev-vdW-DF2_prefactor_over_the_top_at_300_°C_per_s": "1.8e+12", "log10_rate_constant_per_s": {"rev-vdW-DF2": [-14.9, -10.1, -6.8], "r²SCAN+rVV10": [-14.1, -9.5, -6.2], "optB88-vdW": [-14.8, -10.1, -6.7], "RPBE": [-19.6, -14.0, -10.1], "range": [5.5, 4.5, 3.9], "range_without_RPBE": [0.8, 0.6, 0.6]}}}, "in_rev-vdW-DF2": {"apart": {"IrO(chd)*": "Ir to 4 Ir; C to 1 Ir (×2); O to 1 Ir", "IrO*": "Ir to 4 Ir", "chd*": "C to 1 Ir (×4)"}, "along_the_path": {"before": {"eV_against_the_top_on_the_structures_mesh": -0.45, "parting_Ir1–C11_Å": 2.38, "bonded": "Ir to 4 Ir; C to 1 Ir (×4); O to 2 Ir"}, "top": {"eV_against_the_top_on_the_structures_mesh": 0.0, "parting_Ir1–C11_Å": 2.71, "bonded": "Ir to 4 Ir; C to 1 Ir (×4); O to 2 Ir"}, "after": {"eV_against_the_top_on_the_structures_mesh": -0.83, "parting_Ir1–C11_Å": 3.4, "bonded": "Ir to 4 Ir; C to 2 Ir (×2); C to 1 Ir (×2); O to 2 Ir"}}, "at_the_top": {"bonds_to_the_slab_Å": {"Ir1–Ir(s)": [2.53, 2.54, 2.57, 2.6], "C2–Ir(s)": [2.12], "C4–Ir(s)": [2.34], "C6–Ir(s)": [2.18], "C14–Ir(s)": [2.48], "O16–Ir(s)": [2.06, 2.08]}, "own_bonds_Å": {"C2–C4": 1.47, "C4–C6": 1.43, "C6–C8": 1.52, "C8–C11": 1.54, "Ir1–H13": 1.9, "C11–H13": 1.15, "C2–C14": 1.46, "C11–C14": 1.52, "Ir1–O16": 2.0}, "bader_charge_e": -0.59, "bader_charges_e": {"Ir1": 0.2, "C2": -0.1, "C4": -0.09, "C6": -0.07, "C8": 0.05, "C11": 0.01, "C14": -0.09, "O16": -0.78}, "work_function_eV": {"clean": 5.81, "with_it": 4.49}, "d_band_centre_of_the_bonded_atoms_when_clean_eV": -2.02, "largest_move_of_a_slab_atom_Å": 0.17, "wavenumbers_cm-1": "113i 85 103 115 121 133 183 205 301 308 324 339 416 478 508 519 593 764 778 802 814 842 861 878 929 943 992 1017 1076 1103 1159 1198 1233 1282 1301 1336 1345 1401 1425 1470 2307 2849 2906 2942 2974 3015 3030 3065", "structure_Å": "Ir1 0.00 0.00 1.69; C2 -1.00 -4.41 2.11; H3 -1.75 -5.11 2.48; C4 0.40 -4.87 2.10; H5 0.55 -5.95 2.20; C6 1.49 -3.98 2.34; H7 2.44 -4.47 2.60; C8 1.24 -2.70 3.10; H9 1.88 -1.90 2.69; H10 1.59 -2.86 4.13; C11 -0.24 -2.27 3.15; H12 -0.62 -2.46 4.18; H13 -0.35 -1.12 3.18; C14 -1.26 -2.98 2.28; H15 -2.29 -2.74 2.53; O16 -0.01 1.99 1.53; Ir(s) -1.46 1.48 0.13; Ir(s) -1.43 -1.39 0.12; Ir(s) 1.42 1.47 0.13; Ir(s) 1.40 -1.33 0.03; Ir(s) -1.41 -4.08 0.06; Ir(s) 1.40 -4.03 0.16"}}, "run_times": ["a search for a fragment's poses with the learned potential PET-MAD (96 atoms): 780 s on 16 vCPUs (Intel Xeon).", "a search for a step's saddles with the learned potential PET-MAD, 2 runs (96 atoms): 4,449 to 4,529 s each on 16 vCPUs (AMD EPYC, Intel Xeon).", "rev-vdW-DF2 search for a saddle and its ends in our DFT code, with the learned potential PET-MAD choosing the steps, 2 runs (96 atoms): 986 to 1,207 s each on 16 vCPUs (AMD EPYC).", "rev-vdW-DF2 relaxation of a slab in our DFT code (80 atoms): 58 s on 16 vCPUs (Intel Xeon).", "rev-vdW-DF2 single point on a slab in our DFT code, with a search for lower electronic states, 3 runs (80 to 96 atoms): 70 to 650 s each on 16 vCPUs (AMD EPYC, Intel Xeon).", "r²SCAN+rVV10 single point on a slab in our DFT code, with a search for lower electronic states, 2 runs (80 to 96 atoms): 261 to 426 s each on 16 vCPUs (AMD EPYC, Intel Xeon).", "optB88-vdW single point on a slab in our DFT code, with a search for lower electronic states, 2 runs (80 to 96 atoms): 65 to 114 s each on 16 vCPUs (AMD EPYC, Intel Xeon).", "RPBE single point on a slab in our DFT code, with a search for lower electronic states, 2 runs (80 to 96 atoms): 49 to 78 s each on 16 vCPUs (AMD EPYC).", "searches for saddles and their ends with a learned potential, and not DFT (96 atoms): 8 s on one shared H100.", "rev-vdW-DF2 force constants of an adsorbate by finite differences in our DFT code, 3 runs (96 atoms): 947 to 1,868 s each on 16 vCPUs (AMD EPYC, Intel Xeon)."]}